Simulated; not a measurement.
{"formula": "C4H8CuN2O4", "space_group": "P2_1/c", "property": "Bader charges", "method": {"name": "r²SCAN+rVV10, with Bader's analysis of the density", "program": "our DFT code", "known_error": "In our tests on over 100 crystals, our DFT code's and VASP's mean charges of an element differed by 0.01 e in the median, and by about 0.3 e at most, in perchlorates, where our DFT code's match a calculation with all the electrons."}, "notes": ["Sites are numbered by element in the order of the structure's list, and are given only where an element's atoms differ by 0.05 e or more.", "A Bader charge is not an oxidation state: in a salt it's usually smaller, and in an alloy it also counts how the atoms share the space.", "Our own script averages the atoms' charges, and gives any maximum of the density on a bond between two like atoms of a non-metal or metalloid to those atoms.", "The remaining notes are on the crystal's structure and ground state.", "r²SCAN binds monovalent Cu in oxides too weakly against divalent Cu and the metal, by about 0.1 eV for each Cu atom in our test against measurement. So it makes Cu₂O unstable against CuO and Cu, though the real one is stable.", "Without a U, the gap in r²SCAN+rVV10 of a compound with moments on an open d shell can be several times too narrow.", "r²SCAN+rVV10 can choose the wrong magnetic order, or give one to a crystal that really has none."], "caution": "The crystal's structure or ground state is in some doubt; see the notes after the results.", "values": {"mean_charges_e": {"N": -1.14, "H": 0.26, "Cu": 1.16, "C": 1.01, "O": -1.25}, "charges_of_unlike_sites_e": {"H1": 0.07, "H2": 0.46, "H3": 0.45, "H4": 0.07, "H5": 0.46, "H6": 0.44, "H7": 0.06, "H8": 0.09, "C1": 1.71, "C2": 0.31, "C3": 0.29, "C4": 1.72}, "mean_basin_volumes_Å3": {"N": 12.1, "H": 4.1, "Cu": 10.6, "C": 6.1, "O": 15.1}}, "structure": {"cell": {"a": 9.307, "b": 5.038, "c": 13.984, "beta": 112.25}, "sites": [["N", "4e", 0.2265, 0.2207, 0.3425], ["N", "4e", 0.2407, 0.7154, 0.1261], ["H", "4e", 0.1175, 0.2404, 0.9521], ["H", "4e", 0.1426, 0.0826, 0.3078], ["H", "4e", 0.1384, 0.7212, 0.0633], ["H", "4e", 0.2893, 0.0545, 0.9776], ["H", "4e", 0.2622, 0.5966, 0.6553], ["H", "4e", 0.326, 0.1139, 0.3774], ["H", "4e", 0.3287, 0.6205, 0.0099], ["H", "4e", 0.4596, 0.7167, 0.6188], ["Cu", "4e", 0.2311, 0.0353, 0.7325], ["C", "4e", 0.0909, 0.6198, 0.3644], ["C", "4e", 0.1831, 0.1246, 0.9164], ["C", "4e", 0.3676, 0.6343, 0.0938], ["C", "4e", 0.4358, 0.133, 0.6383], ["O", "4e", 0.0143, 0.7442, 0.4057], ["O", "4e", 0.1013, 0.6908, 0.2791], ["O", "4e", 0.3728, 0.2536, 0.6936], ["O", "4e", 0.4553, 0.7246, 0.8817]], "relaxed_in": "r²SCAN+rVV10", "starting_structure": "a measured one from the Crystallography Open Database"}, "ground_state": {"method": "r²SCAN+rVV10", "program": "our DFT code", "energy_above_hull_meV_per_atom": 133, "magnetic_order": "ferrimagnetic", "kind_of_order_is_decided_in_this_method": false}, "notes_on_the_results": {"notes": ["The remaining notes are on the crystal's structure and ground state.", "Its volume ends 5% smaller than in the measured structure from which it began. The calculation leaves out thermal and zero-point expansion.", "The magnetic order is undecided, since the lowest states are too close to rank with confidence.", "The gap depends on the order: in r²SCAN+rVV10 and on the same k-points, another state, with opposed spins and no net moment, has a gap that is 0.08 eV wider."]}, "run_times": {"this_property": ["Our DFT code, r²SCAN+rVV10 single point with Bader charges (76 atoms, 60 k-points, spin-polarised): 3.2 min on 16 vCPUs (Intel Xeon)."]}}